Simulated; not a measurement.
{"formula": "Cs2ZrAs2O6", "space_group": "P-3m1", "property": "orbital make-up of the electronic states", "method": {"name": "r²SCAN, with Löwdin's projections of the states", "program": "our DFT code", "known_error": "In our tests on 61 crystals, our DFT code and VASP agreed within 0.05 eV on a centre and 1 point on a share nine times in ten, but another choice of orbitals often changes a share by 10 to 60% of itself, and typically moves a centre by 0.1 eV, or by 0.3 for an early metal's d and 0.7 for a metal's p."}, "notes": ["Our DFT code projects the states on free atoms' orbitals, made orthogonal by Löwdin's method, and our own script averages over energy, so counts and shares are approximate.", "A shell's centre is the mean energy of the middle 80% of its filled states, over all its element's atoms, and its marks are the means around their 10% and 90% points. Its count includes its share of the bonds, so a formally empty shell has one too.", "What a shell has below the lowest energy that is counted, as in the 2s bands of N, O and F, is left out, so its count can be short.", "Energies are from the valence-band top, and states are counted down to −12 eV, or −17 for Cs 5p and As 4s. A shell may have gaps between its marks, so its centre is a mean and needn't be a level. Weight in a distant band can pull a mark far out, and the centre too.", "The shares of the highest filled and the lowest empty state are means over any states that are degenerate with them. Those within 0.3 eV can differ, since a flatter band nearby can outweigh that state.", "The rest of the states lies in shells that aren't named, such as most elements' outer s, or in no orbital, as between the atoms. Most metals' empty p shells aren't projected on, so their neighbours' counts and shares take in part of that weight.", "The empty d shell of Cs isn't projected on, so the other atoms' shares take in part of that weight.", "These states are calculated without spin–orbit coupling, which would split Cs 5p.", "The remaining notes are on the crystal's structure and ground state.", "The gap in r²SCAN is typically 20 to 30% too narrow, by our tests."], "structure": {"cell": {"a": 5.729, "c": 7.246}, "sites": [["Cs", "2d", "1/3", "2/3", 0.3922], ["Zr", "1a", 0, 0, 0], ["As", "2d", "1/3", "2/3", 0.9323], ["O", "6i", 0.1727, 0.8273, 0.8229]], "relaxed_in": "r²SCAN", "starting_structure": "a calculated one, made by putting other elements into a structure from the Materials Project or the Crystallography Open Database and relaxing it with the learned potential PET-OMat"}, "values": {"filled_shells": {"Cs 5p": {"electrons_per_atom": 5.9, "centre_eV": -7.75, "lower_mark_eV": -8.4, "upper_mark_eV": -6.9}, "Zr 4d": {"electrons_per_atom": 1.7, "centre_eV": -3.92, "lower_mark_eV": -6.8, "upper_mark_eV": -2.1}, "As 4s": {"electrons_per_atom": 1.2, "centre_eV": -6.84, "lower_mark_eV": -9.3, "upper_mark_eV": -0.3}, "As 4p": {"electrons_per_atom": 1.8, "centre_eV": -3.89, "lower_mark_eV": -5.9, "upper_mark_eV": -0.3}, "O 2p": {"electrons_per_atom": 5.0, "centre_eV": -3.0, "lower_mark_eV": -5.9, "upper_mark_eV": -1.1}}, "shares_within_0.3_eV_of_the_valence_band_top_percent": {"O 2p": 56, "As 4p": 20, "As 4s": 16, "Zr 4d": 1, "the rest": 7}, "shares_within_0.3_eV_of_the_conduction_band_bottom_percent": {"Zr 4d": 70, "As 4p": 14, "O 2p": 6, "As 4s": 2, "the rest": 7}, "shares_of_the_highest_filled_state_percent": {"O 2p": 59, "As 4p": 19, "As 4s": 17, "the rest": 5}, "shares_of_the_lowest_empty_state_percent": {"Zr 4d": 74, "O 2p": 7, "As 4s": 6, "As 4p": 6, "the rest": 7}}, "ground_state": {"method": "r²SCAN", "program": "our DFT code", "energy_above_hull_meV_per_atom": 28, "magnetic_order": "none"}, "notes_on_the_results": {"notes": ["The highest energy at which Cs 5p holds most of the states is −7.07 eV, and the next band begins 1.55 eV above that."]}, "run_times": {"this_property": ["Our DFT code, r²SCAN single point with density of states (11 atoms, 100 k-points, 968-point k-mesh for the density of states): 9 s on 16 vCPUs (Intel Xeon)."]}}